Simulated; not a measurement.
{"formula": "Na3Tb2BiS6", "space_group": "C2/m", "property": "Bader charges", "method": {"name": "r²SCAN, with Bader's analysis of the density", "program": "our DFT code", "known_error": "In our tests on ten compounds of lanthanides with 4f in the core, our DFT code's charge on the lanthanide was 0.03 to 0.08 e higher than VASP's, and no other element's differed by more."}, "notes": ["A Bader charge is not an oxidation state: in a salt it's usually smaller, and in an alloy it also counts how the atoms share the space.", "Our own script averages the atoms' charges, and gives any maximum of the density on a bond between two like atoms of a non-metal or metalloid to those atoms.", "The values leave out spin–orbit coupling.", "The remaining notes are on the crystal's structure and ground state.", "Tb is calculated as trivalent, with its 4f electrons held in the core, so their moment and levels are left out. Its PAW file is pslibrary's, regenerated with an added f projector that was set by agreement with VASP.", "Without spin–orbit coupling, the gap in r²SCAN of a compound of Pb, Bi or Po can be far wider than the real one, as it is in PbTe and Bi₂Te₃.", "With spin–orbit coupling a gap in r²SCAN is usually too narrow, so it needn't be nearer the real one than the gap without.", "The ground state's values with spin–orbit coupling are our DFT code's without it, plus the changes that VASP finds in r²SCAN, since our DFT code can't add it with our PAW files that hold 4f electrons in the core."], "caution": "The crystal's structure or ground state is in some doubt; see the notes after the results.", "values": {"mean_charges_e": {"Na": 0.87, "Tb": 1.96, "Bi": 1.39, "S": -1.32}, "mean_basin_volumes_Å3": {"Na": 9.4, "Tb": 16.1, "Bi": 21.4, "S": 32.7}}, "structure": {"cell": {"a": 6.955, "b": 12.046, "c": 7.036, "beta": 109.25}, "sites": [["Na", "2a", 0, 0, 0], ["Na", "4g", 0, 0.3366, 0], ["Tb", "4h", 0, 0.167, 0.5], ["Bi", "2d", 0, 0.5, 0.5], ["S", "4i", 0.2375, 0, 0.7318], ["S", "8j", 0.2472, 0.3301, 0.7318]], "relaxed_in": "r²SCAN", "starting_structure": "a calculated one from the Alexandria database"}, "ground_state": {"method": "r²SCAN", "program": "our DFT code", "energy_above_hull_meV_per_atom": 0, "magnetic_order_without_4f_moments": "none"}, "notes_on_the_results": {"notes": ["The remaining notes are on the crystal's structure and ground state.", "The ground state's band edges weren't searched for again with spin–orbit coupling, so its gap with that may be too wide."]}, "run_times": {"this_property": ["Our DFT code, r²SCAN single point with Bader charges (12 atoms, 135 k-points): 27 s on 4 vCPUs (Intel Xeon)."]}}